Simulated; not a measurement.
{"formula": "Ag5Se2F2", "space_group": "C2/m", "property": "optical response and colour of a metal", "method": {"name": "r²SCAN", "program": "dft", "known_error": "In our tests on 21 metals, its reflectance near 633 nm missed the measured one by 4 percentage points in the median, but by 19 to 28 in copper, TiN and AuAl₂, and in an earlier test by 38 in VN."}, "notes": ["The spectrum is that of independent particles, without local fields or spin–orbit coupling. The free electrons' damping isn't calculated, but taken as 0.1 eV. The transitions between bands are smeared by 0.1 eV, and their lifetimes, which would smooth peaks and dips, are left out.", "A reflectance is a flat surface's at normal incidence, and the colour is that of its mirror reflection in daylight. They and ε are means over polarisations. The film is free-standing and has that mean ε, and the sunlight is AM1.5G. The sphere is far smaller than the wavelength, and a value for a range is a mean over photon energy.", "r²SCAN puts the filled d bands of Ag too high, so any transitions from them begin too low, in a true metal by some tenths of an eV.", "The lowest plasmon is taken as the first energy at which ε₁ rises through zero with an ε₂ under 2, or under 5 if that zero is sharp. The strongest peak of energy loss can lie far higher."], "structure": {"cell": {"a": 9.51, "b": 5.331, "c": 7.561, "beta": 116.2}, "sites": [["Ag", "2a", 0, 0, 0], ["Ag", "4i", 0.117, 0, 0.421], ["Ag", "4i", 0.3498, 0, 0.2244], ["Se", "4i", 0.1722, 0, 0.8199], ["F", "4i", 0.3757, 0, 0.559]], "relaxed_in": "r²SCAN", "starting_structure": "a calculated one from the Alexandria database"}, "values": {"unscreened_plasma_energy_of_free_electrons_eV": 2.31, "least_unscreened_plasma_energy_over_polarisations_eV": 0.9, "polarisation_of_plasmon_and_onset": "in the direction in which the crystal conducts best", "lowest_plasmon_eV": 1.48, "interband_onset_eV": null, "width_of_clear_window_above_plasmon_eV": 0.0, "reflectance_percent": {"450 nm": 29, "550 nm": 25, "633 nm": 17, "650 nm": 16}, "permittivity_at_633_nm": {"ε1": 5.5, "ε2": 1.2}, "interband_ε2": {"0.5 eV": 9.7, "0.75 eV": 12, "1 eV": 12, "1.25 eV": 4.0, "1.5 eV": 1.3, "2 eV": 1.1, "3 eV": 6.0, "5 eV": 5.7}, "colour_CIELAB": {"L*": 56, "a*": -8, "b*": -9, "C*": 12}, "sunlight_absorbed_by_an_opaque_piece_percent": 68, "daylight_through_a_10_nm_film_percent": 69, "width_of_hyperbolic_range_eV": 0.38, "absorption_of_a_small_sphere_in_water_um2_per_um3": {"400 to 700 nm": 9.0, "700 to 1350 nm": 14}, "mean_interband_ε2_from_800_to_2500_nm": 7.9}, "ground_state": {"method": "r²SCAN", "program": "dft", "energy_above_hull_meV_per_atom": 9, "magnetic_order": "none"}, "notes_on_the_results": {"notes": ["The free electrons' plasma energy is 2.31 eV (3.4 along b, 1.8 at 39° from c and 0.9 at 13° from a). The plasmon is given for light polarised in the direction in which the crystal conducts best. With the transitions between bands, the lowest plasmon lies at 1.48 eV, where that polarisation's ε₁ rises through zero and ε₂, with the free electrons' part, is 1.7.", "Up to 8 eV, the mean ε₂ of the transitions between bands has local peaks of 13 at 0.8 eV and 6.9 at 4.3 eV. For light polarised in the direction in which the crystal conducts best, the ε₂ of the transitions between bands is already over 1 at 0.3 eV, the lowest energy that is looked at, so no onset is given. But it falls under 1 higher up. Counting only energies below 5 eV, it stays there longest from 1.54 eV, and that stretch ends at 2.12 eV. It is over 1 at the plasmon, so no clear window, in which it would stay under 1, opens there.", "At 633 nm, by axis, ε is 4.1 + 0.70i along b, 4.4 + 2.0i at 54° from c and 7.9 + 0.84i at 27° from a. Depending on the polarisation, the reflectance runs from 12 to 23%, a contrast of 11 points.", "Between 0.5 and 5 eV, a small sphere of it in water absorbs with its most prominent peak at 1.46 eV, where its cross-section for each volume is 55 μm² per μm³ and ε is −3.5 + 1.1i for the polarisation that absorbs most. The sphere's plasmon needs ε₁ near −3.5 and a small ε₂.", "From 1.16 eV to 1.54 eV the crystal is hyperbolic: ε₁ is negative for one polarisation and positive for another, and in both larger in size than ε₂. The loss matters least at 1.43 eV, where ε is −4.6 + 1.2i nearly perpendicular to the ab plane and 6.5 + 1.8i at 8° from a. Its lower end is set by the negative ε₁, and just beyond it ε is −16 + 17i nearly perpendicular to the ab plane. Its upper end is set by the negative ε₁, and just beyond it ε is −0.84 + 1.1i nearly perpendicular to the ab plane."]}, "run_times": {"this_property": ["r²SCAN single point with independent-particle optics (9 atoms, 384 k-points, 122 bands, k·p interpolation between the k-points): 2.1 min on 4 vCPUs (AMD EPYC)."]}}